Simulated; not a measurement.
{"material": "amorphous SiO₂/largely crystalline HfO₂ with an oxide layer of 50% Ge and 50% Lu", "family": "dipole layers between amorphous silica and largely crystalline hafnia", "design": {"dopant": "Ge", "codopant": "Lu", "share": 50}, "added_cations_1e14_per_cm2": {"Ge": 3.63, "Lu": 3.63}, "method": "Learned potentials made this structure. NEP89 quenched the two films, and PET-MAD relaxed them, and then, with every mass set to 25 u, melted the middle of the stack at 5000 K, held it at 3200 K for 4.5 ps, cooled it to 1400 K in 9 ps and then to 100 K, and relaxed it. r²SCAN at 500 eV (PAW, Γ point, dipole correction) then relaxed it for up to 12 steps, towards 0.12 eV/Å. Atoms tagged 0 stayed where the potentials put them, and those tagged 2 moved as one body. The undoped stacks' and crystalline oxides' values were calculated beforehand in the DFT code, with the same PAW files. A threshold shift is the vacuum step of a blank, which is the same stack with a layer of HfO₂, less this stack's.", "check_against_measurements": "This method missed its check: for six elements, differences between mean shifts were 0.32 V off, where 0.25 was allowed and predicting no change gives 0.44. That supports a large change's direction, and not its size. The other quantities are unchecked. No measured shift was compared for Ge. No measured shift was compared for Lu.", "limits": "There is no silicon channel, gate metal or fixed charge, and the layer was put at the interface by hand. The potentials have no explicit long-range electrostatics. PET-MAD's energies favour large dipoles more than r²SCAN's do, so it probably exaggerates differences between layers. The slab's free faces can set its gap. The melt's height is fixed by an assumed volume for each oxide, which the added thickness mostly repeats.", "note": "This is one small glass. Its step scatters from glass to glass by 0.6 to 1.2 V, depending on the layer, so only the mean of many is a prediction. A state's shares are as the DFT code divides it among the atoms, and another division would give other shares.", "zero_of_the_shifts": "The blank only adds HfO₂ to HfO₂, which should shift nothing, yet its vacuum step lies 0.26 ± 0.05 V from that of the stack with no layer, for an unknown cause. So the zero of these shifts is unsure by about that much, and those from the blank were mostly more negative than the measured ones. This layer's mean shift is negative from the blank and positive from the stack with no layer, so the calculation doesn't show which way it moves a threshold.", "threshold_shift_of_all_cells_V": {"mean": -0.124, "standard_error": 0.075, "cells": 124, "mean_from_the_stack_with_no_layer": 0.142}, "r2SCAN": {"vacuum_step_hafnia_less_silica_eV": -1.277, "slab_gap_eV": 4.288, "highest_filled_state_shares": {"O": 0.95, "Si": 0.0, "Hf": 0.04, "Lu": 0.01, "Ge": 0.01}, "lowest_empty_state_shares": {"O": 0.39, "Si": 0.0, "Hf": 0.61, "Lu": 0.0, "Ge": 0.0}, "threshold_shift_V": 0.27, "largest_force_left_eV_per_angstrom": 0.053, "dopants": {"Ge": {"effective_coordination_number": 4.17, "oxygen_bond_angstrom": 1.779, "share_of_its_oxygens_on_Si": 0.5, "share_of_its_oxygens_on_Hf": 0.38}, "Lu": {"effective_coordination_number": 4.99, "oxygen_bond_angstrom": 2.186, "share_of_its_oxygens_on_Si": 0.63, "share_of_its_oxygens_on_Hf": 0.37}}, "Si_O_Si_bridges": 39, "oxygens_on_one_Si": 18, "O_O_bonds": 0}, "structure_from_the_learned_potentials": {"cell_angstrom": [10.5, 10.5, 29.0], "elements": "O Si O Si O O O O O O Si O Si O O O O Si O Si O O O Si O O Si O O O O Si Si Si O O Si O Si O O O O O O O Si Si Si O Si O Si Si O Si O O O O Si O Si Si O O O O O O Si O O Hf O O Hf Hf Hf Hf O Hf O O Hf O Hf Hf Hf Hf O Hf O O O Hf O O Hf Hf O O O O O O O O O O O Hf Hf O O O O O Hf O Hf Hf O Hf Hf O O O Hf O O O O O O O Hf O O O O O O O O O O O O Lu O Ge Ge O O O Ge Lu Lu Lu O O O O Ge O", "tags": "0111001110100100101001000110011000001110001100011101000001111011111110112112122221121222211112211221122221221212112122212112111222211211111212111111111111111111111111", "positions_angstrom": [[3.092, 1.121, 7.571], [8.591, 8.786, 10.588], [5.276, 5.441, 9.82], [5.132, 9.162, 11.776], [2.183, 6.984, 5.78], [3.866, 6.94, 7.821], [1.372, 2.313, 9.409], [9.826, 8.359, 9.633], [3.382, 1.518, 11.895], [9.058, 6.115, 8.489], [3.4, 0.166, 11.026], [5.565, 9.463, 7.413], [1.804, 0.98, 8.537], [8.197, 7.623, 11.668], [3.583, 2.873, 5.757], [0.832, 9.074, 6.419], [8.322, 1.35, 10.261], [8.568, 6.41, 6.979], [2.342, 0.017, 9.794], [7.041, 9.083, 7.975], [3.903, 4.361, 8.054], [8.208, 1.609, 12.977], [1.005, 6.893, 8.092], [4.42, 4.039, 6.54], [9.868, 6.897, 6.09], [5.331, 7.628, 11.265], [7.604, 2.369, 14.313], [9.535, 0.22, 5.411], [8.294, 2.97, 8.04], [0.031, 1.676, 11.653], [3.434, 9.332, 12.124], [8.001, 0.454, 5.943], [0.483, 0.132, 6.145], [3.167, 1.306, 5.966], [6.786, 10.088, 5.205], [8.024, 4.979, 6.356], [1.716, 5.578, 11.189], [6.479, 6.642, 13.634], [4.484, 7.825, 16.059], [7.524, 7.674, 7.221], [7.779, 2.079, 5.765], [0.487, 0.898, 7.592], [7.301, 8.989, 9.584], [0.319, 6.193, 10.591], [7.997, 10.326, 7.472], [5.934, 3.531, 6.747], [3.774, 6.914, 6.176], [8.208, 2.833, 9.628], [0.488, 2.895, 10.646], [4.951, 10.295, 10.6], [7.532, 3.424, 6.688], [4.788, 3.768, 11.975], [3.947, 5.738, 8.927], [5.308, 9.598, 5.816], [4.627, 8.132, 5.465], [0.841, 7.464, 6.568], [4.285, 0.281, 5.399], [6.668, 3.199, 10.005], [6.13, 9.452, 12.968], [9.032, 9.933, 11.646], [9.024, 1.051, 11.698], [4.343, 5.45, 5.712], [10.325, 6.852, 9.227], [5.831, 4.284, 10.835], [9.555, 3.576, 10.182], [2.264, 6.298, 12.493], [1.376, 3.999, 11.411], [2.747, 5.812, 9.962], [8.49, 3.581, 14.842], [1.712, 0.873, 5.334], [10.123, 8.233, 15.375], [9.082, 9.572, 15.225], [3.665, 3.118, 21.788], [6.326, 8.436, 18.22], [10.072, 1.265, 16.935], [8.865, 8.364, 23.742], [1.221, 8.623, 18.525], [10.162, 3.113, 23.371], [2.251, 8.366, 22.27], [4.914, 3.114, 23.372], [6.386, 10.114, 21.98], [4.048, 0.553, 16.356], [6.057, 8.364, 16.017], [8.914, 6.613, 21.785], [8.952, 10.009, 19.691], [8.865, 1.366, 23.742], [10.162, 6.613, 23.37], [10.163, 10.112, 23.371], [7.499, 1.364, 22.267], [1.251, 4.77, 18.35], [2.546, 8.429, 20.11], [3.84, 2.941, 19.765], [0.279, 10.45, 19.127], [8.914, 10.112, 21.785], [3.616, 8.366, 23.746], [5.699, 3.966, 17.426], [2.426, 1.357, 20.104], [3.616, 4.87, 23.746], [2.25, 4.867, 22.271], [3.722, 6.637, 19.541], [8.035, 9.909, 17.804], [0.806, 4.864, 23.793], [3.616, 1.367, 23.745], [8.866, 4.865, 23.743], [1.137, 6.616, 21.982], [0.669, 8.292, 14.192], [8.916, 3.114, 21.784], [6.059, 8.363, 23.79], [2.581, 10.308, 18.014], [6.387, 3.113, 21.982], [9.837, 5.43, 18.33], [4.913, 10.113, 23.372], [1.239, 1.485, 18.14], [7.623, 8.445, 20.048], [6.058, 1.363, 23.793], [2.061, 6.67, 18.311], [1.136, 3.114, 21.983], [1.137, 10.116, 21.982], [7.5, 4.864, 22.267], [8.081, 1.335, 20.044], [2.249, 1.365, 22.271], [8.713, 6.611, 19.549], [10.119, 8.099, 19.597], [7.499, 8.364, 22.267], [3.99, 10.199, 19.655], [2.453, 4.915, 20.143], [6.052, 2.893, 13.97], [3.665, 10.115, 21.787], [4.913, 6.613, 23.371], [6.386, 6.613, 21.98], [3.665, 6.616, 21.786], [7.852, 4.87, 20.211], [5.13, 10.062, 17.898], [0.808, 8.364, 23.794], [4.937, 2.167, 17.291], [5.003, 1.382, 19.967], [8.691, 3.175, 19.503], [4.857, 4.725, 19.122], [0.326, 8.375, 16.805], [0.808, 1.363, 23.795], [4.351, 0.997, 14.452], [6.058, 4.862, 23.793], [5.028, 8.292, 19.806], [2.527, 3.142, 18.248], [7.028, 5.096, 11.589], [7.476, 1.178, 15.491], [2.325, 1.739, 16.205], [1.24, 4.372, 16.329], [9.001, 7.052, 15.262], [7.337, 8.444, 14.379], [6.456, 5.112, 15.974], [4.331, 2.302, 13.227], [6.717, 6.75, 11.916], [7.683, 3.536, 17.826], [3.241, 3.502, 14.05], [7.512, 6.789, 17.998], [8.711, 0.36, 16.424], [5.128, 5.011, 14.34], [2.582, 7.952, 13.664], [8.538, 5.134, 16.283], [4.022, 6.821, 14.874], [3.519, 9.087, 15.722], [4.567, 7.231, 17.596], [0.118, 3.024, 19.05], [2.645, 3.461, 15.773], [4.038, 4.427, 16.236]]}, "structure_after_r2SCAN": {"cell_angstrom": [10.5, 10.5, 29.0], "elements": "O Si O Si O O O O O O Si O Si O O O O Si O Si O O O Si O O Si O O O O Si Si Si O O Si O Si O O O O O O O Si Si Si O Si O Si Si O Si O O O O Si O Si Si O O O O O O Si O O Hf O O Hf Hf Hf Hf O Hf O O Hf O Hf Hf Hf Hf O Hf O O O Hf O O Hf Hf O O O O O O O O O O O Hf Hf O O O O O Hf O Hf Hf O Hf Hf O O O Hf O O O O O O O Hf O O O O O O O O O O O O Lu O Ge Ge O O O Ge Lu Lu Lu O O O O Ge O", "tags": "0111001110100100101001000110011000001110001100011101000001111011111110112112122221121222211112211221122221221212112122212112111222211211111212111111111111111111111111", "positions_angstrom": [[3.092, 1.121, 7.571], [8.613, 8.794, 10.562], [5.354, 5.446, 9.698], [5.158, 9.206, 11.445], [2.183, 6.984, 5.78], [3.866, 6.94, 7.821], [1.402, 2.318, 9.407], [9.846, 8.371, 9.606], [3.314, 1.542, 11.688], [9.058, 6.115, 8.489], [3.369, 0.18, 10.862], [5.565, 9.463, 7.413], [1.804, 0.98, 8.537], [8.193, 7.584, 11.571], [3.583, 2.873, 5.757], [0.832, 9.074, 6.419], [8.409, 1.283, 10.156], [8.568, 6.41, 6.979], [2.237, -0.063, 9.726], [7.041, 9.083, 7.975], [3.903, 4.361, 8.054], [8.145, 1.692, 12.798], [1.005, 6.893, 8.092], [4.42, 4.039, 6.54], [9.868, 6.897, 6.09], [5.35, 7.678, 10.929], [7.482, 2.495, 14.074], [9.535, 0.22, 5.411], [8.294, 2.97, 8.04], [0.059, 1.64, 11.634], [3.482, 9.344, 11.91], [8.001, 0.454, 5.943], [0.483, 0.132, 6.145], [3.167, 1.306, 5.966], [6.786, 10.088, 5.205], [8.024, 4.979, 6.356], [1.717, 5.568, 11.185], [6.249, 6.8, 13.384], [4.346, 7.988, 15.8], [7.524, 7.674, 7.221], [7.779, 2.079, 5.765], [0.487, 0.898, 7.592], [7.316, 9.026, 9.577], [0.332, 6.193, 10.578], [7.997, 10.326, 7.472], [5.934, 3.531, 6.747], [3.774, 6.914, 6.176], [8.239, 2.792, 9.614], [0.506, 2.878, 10.647], [4.884, 10.354, 10.309], [7.532, 3.424, 6.688], [4.664, 3.803, 11.74], [3.947, 5.738, 8.927], [5.308, 9.598, 5.816], [4.627, 8.132, 5.465], [0.841, 7.464, 6.568], [4.285, 0.281, 5.399], [6.704, 3.131, 10.021], [6.174, 9.566, 12.59], [9.045, 9.914, 11.651], [9.043, 1.034, 11.634], [4.343, 5.45, 5.712], [10.327, 6.853, 9.221], [5.836, 4.27, 10.728], [9.567, 3.548, 10.188], [2.278, 6.309, 12.471], [1.373, 3.997, 11.408], [2.782, 5.795, 9.986], [8.379, 3.702, 14.585], [1.712, 0.873, 5.334], [9.994, 8.403, 15.044], [8.954, 9.738, 14.908], [3.476, 3.313, 21.456], [6.173, 8.622, 17.937], [9.93, 1.418, 16.597], [8.677, 8.559, 23.41], [1.055, 8.81, 18.204], [9.974, 3.308, 23.038], [2.062, 8.561, 21.937], [4.726, 3.309, 23.04], [6.197, 10.309, 21.648], [3.901, 0.71, 16.087], [5.9, 8.559, 15.732], [8.726, 6.808, 21.452], [8.794, 10.193, 19.372], [8.676, 1.561, 23.41], [9.974, 6.808, 23.038], [9.975, 10.308, 23.039], [7.311, 1.559, 21.934], [1.083, 4.966, 17.992], [2.366, 8.618, 19.79], [3.652, 3.129, 19.434], [0.111, 10.637, 18.805], [8.726, 10.308, 21.453], [3.428, 8.562, 23.414], [5.527, 4.146, 17.113], [2.237, 1.559, 19.774], [3.427, 5.065, 23.414], [2.061, 5.062, 21.938], [3.556, 6.818, 19.223], [7.891, 10.066, 17.494], [0.618, 5.059, 23.46], [3.427, 1.562, 23.413], [8.677, 5.06, 23.411], [0.949, 6.811, 21.649], [0.528, 8.457, 13.85], [8.727, 3.309, 21.452], [5.87, 8.558, 23.458], [2.424, 10.484, 17.709], [6.199, 3.308, 21.649], [9.671, 5.624, 17.993], [4.725, 10.308, 23.039], [1.067, 1.667, 17.815], [7.452, 8.633, 19.728], [5.87, 1.558, 23.461], [1.909, 6.862, 17.982], [0.948, 3.309, 21.651], [0.948, 10.311, 21.65], [7.312, 5.059, 21.935], [7.914, 1.521, 19.711], [2.061, 1.56, 21.939], [8.543, 6.794, 19.212], [9.942, 8.291, 19.258], [7.311, 8.559, 21.935], [3.816, 10.379, 19.349], [2.261, 5.098, 19.809], [5.948, 3.007, 13.706], [3.476, 10.31, 21.455], [4.725, 6.808, 23.038], [6.197, 6.808, 21.648], [3.477, 6.812, 21.454], [7.682, 5.061, 19.882], [4.982, 10.242, 17.613], [0.619, 8.559, 23.462], [4.752, 2.35, 17.007], [4.81, 1.569, 19.672], [8.521, 3.358, 19.184], [4.684, 4.906, 18.815], [0.197, 8.552, 16.47], [0.619, 1.558, 23.462], [4.284, 1.07, 14.191], [5.87, 5.058, 23.46], [4.86, 8.475, 19.522], [2.344, 3.33, 17.907], [6.983, 5.091, 11.545], [7.3, 1.326, 15.256], [2.173, 1.88, 15.899], [1.075, 4.535, 15.991], [8.882, 7.21, 14.953], [7.214, 8.557, 14.103], [6.297, 5.251, 15.645], [4.249, 2.384, 12.992], [6.661, 6.773, 11.702], [7.51, 3.715, 17.52], [3.125, 3.564, 13.784], [7.341, 6.966, 17.672], [8.57, 0.503, 16.118], [4.917, 5.142, 14.041], [2.489, 8.116, 13.473], [8.375, 5.288, 15.976], [3.895, 6.954, 14.658], [3.35, 9.224, 15.452], [4.429, 7.402, 17.328], [-0.066, 3.218, 18.697], [2.481, 3.6, 15.48], [3.857, 4.592, 15.946]]}, "run_times": ["melt and quench of 2 cells with the learned potential PET-MAD, 64 runs (166 atoms): 2,081 to 5,269 s each on 4 vCPUs (AMD EPYC, Intel Xeon).", "r²SCAN relaxation, 128 runs (166 atoms): 111 to 739 s each on 16 vCPUs (AMD EPYC, Intel Xeon).", "HSE06 single point, 4 runs (166 atoms): 415 to 2,049 s each on 16 vCPUs (AMD EPYC, Intel Xeon)."]}